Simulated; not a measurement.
{"formula": "Ba3WO6", "space_group": "P-1", "property": "lattice thermal conductivity", "of": {"temperature_K": 600}, "method": {"name": "the phonons' Boltzmann equation with three-phonon, four-phonon and isotope scattering, and wave-like tunnelling between branches, on forces from r²SCAN", "program": "The DFT code, phono3py 4.13 and FourPhonon 1.3, with our own scripts for the force constants", "known_error": "In our tests near 300 K, some in PBEsol, crystals that were too anharmonic for this method or had imaginary modes came out at 0.3 to 4 times the measured value."}, "notes": ["The crystal is taken as perfectly ordered, and any mixing of its elements on one kind of site, as in a solid solution, would usually lower the conductivity, and greatly if their masses differ widely.", "An element's sites are numbered in the order in which the structure lists them.", "Wavevectors q are in the reciprocal axes of the conventional cell.", "The values leave out spin–orbit coupling.", "The remaining notes are on the crystal's structure and ground state.", "In a wide-gap oxide of Ti, V, Nb, Ta, Mo or W, the gap in r²SCAN is typically 0 to 15% below the measured edge of absorption, by our tests."], "caution": "Some of these results are doubtful; see the notes after them.", "values": {"conductivity_W_per_m_K": null}, "structure": {"cell": {"a": 6.063, "b": 6.541, "c": 8.785, "alpha": 86.46, "beta": 90.06, "gamma": 89.73}, "sites": [["Ba", "2i", 0.2462, 0.2945, 0.2423], ["Ba", "2i", 0.2461, 0.7775, 0.4989], ["Ba", "2i", 0.2488, 0.8219, 0.0348], ["W", "2i", 0.2542, 0.2224, 0.7358], ["O", "2i", 0.0043, 0.0321, 0.729], ["O", "2i", 0.0692, 0.4481, 0.686], ["O", "2i", 0.1975, 0.2331, 0.9531], ["O", "2i", 0.3076, 0.1777, 0.5255], ["O", "2i", 0.4428, 0.9771, 0.7911], ["O", "2i", 0.4831, 0.6198, 0.257]], "relaxed_in": "r²SCAN", "starting_structure": "a calculated one from the Alexandria database"}, "ground_state": {"method": "r²SCAN", "program": "dft", "energy_above_hull_meV_per_atom": 37, "magnetic_order": "none"}, "notes_on_the_results": {"notes": ["The conductivity isn't settled, since at 600 K the calculated widths of its phonons are on average 15.5% of their frequencies, counting none as over 100%, and we trust this perturbation theory only up to 8%. The fitted force constants give no imaginary phonon.", "The solution itself came to 0.88 W/(m K), as a mean over directions. That and the figures below may be far off, and count as no values. In our tests, crystals that were too anharmonic mostly came out at 0.4 to 0.9 times their measured conductivities, but CuI at 4 times. The force constants were fitted to the forces in 142 randomly displaced supercells, with Born charges found by perturbation theory with r²SCAN.", "By direction, the solution came to 0.97 W/(m K) along a, 0.71 along b and 0.94 along c, and its principal values are 0.71, 0.93 and 1.00. The lowest lies 10° from b.", "The heat capacity is 2.26 MJ/(m³ K). In displacements as large as classical thermal motion's, the cubic forces are 24% of the harmonic ones. The strongest bonds set that figure, which says little of a loosely held atom. Over all the modes, most of which carry little heat, the phonons' widths are on average 15.5% of their frequencies. Four-phonon collisions make 23% of the scattering of those that carry the heat.", "Half of the heat is carried by phonons below 41 cm⁻¹, and nine tenths below 363, in a spectrum that reaches 794 and whose widest gap runs from 690 to 786. Half is carried by free paths of over 2.6 nm, in modes that hold 0.87% of the heat capacity. Half is carried by phonons that are faster than 2.1 km/s, and half by those that live longer than 1.2 ps. These medians follow whichever modes still carry the heat, so more scattering can raise them.", "By frequency, in steps of 50 cm⁻¹ from zero, the shares of the heat are 59, 17, 6, 2, 0, 1, 4, 3, 2 and 0%, with 5% above 500. By branch, counted from the lowest at each wavevector, the first 6 carry 17, 24, 19, 3, 3 and 3%, and the other 54 together 32%.", "These are the 8 modes with the largest shares of the heat on this mesh of 315 wavevectors, each with its number of equivalent wavevectors, its frequency, speed and lifetime, and their joint share: branch 3 at q = (0, 0, 1/5), ×2, 35 cm⁻¹, 4.4 km/s, 3.8 ps, 3.6%; branch 3 at q = (1/9, 0, 0), ×2, 27 cm⁻¹, 4.5 km/s, 3.9 ps, 2.8%; branch 2 at q = (0, 1/7, 0), ×2, 17 cm⁻¹, 2.9 km/s, 7.0 ps, 2.8%; branch 2 at q = (1/9, 0, 0), ×2, 15 cm⁻¹, 2.8 km/s, 8.7 ps, 2.5%; branch 2 at q = (0, 0, 1/5), ×2, 18 cm⁻¹, 2.5 km/s, 7.5 ps, 2.2%; branch 3 at q = (0, 1/7, 0), ×2, 29 cm⁻¹, 3.9 km/s, 2.8 ps, 2.0%; branch 1 at q = (1/9, 0, 0), ×2, 14 cm⁻¹, 2.5 km/s, 7.3 ps, 1.7%; branch 2 at q = (1/9, 1/7, 0), ×2, 18 cm⁻¹, 2.6 km/s, 6.5 ps, 1.7%. The modes nearest Γ also stand for the longer waves that the mesh misses, so their shares, and those of the lowest frequencies, depend on the mesh. The four-phonon rates are sampled at random, so the lifetime and share of a mode that is scattered mostly that way can be far off.", "It would be 12% higher without four-phonon scattering, the same with one isotope of each element, and the same by relaxation times, which treat every collision as resisting the flow. Tunnelling between modes gives 64% of it, or 0.56 W/(m K), which is left out of the shares of the heat above. Our own correction for the longest sound waves, which phono3py's mesh samples poorly, gives 5% of the conductivity. In grains of 100 nm, whose walls scatter every phonon, it is 0.86 W/(m K), or 98% as much. That includes 0.56 W/(m K) of tunnelling, which was calculated again with the walls' scattering added to the modes' widths. Of the heat in those grains, tunnelling aside, half is carried below 45 cm⁻¹ and nine tenths below 372, and the lowest three branches carry 57%. With tunnelling, the conductivity within such a grain is 0.95 W/(m K) along a, 0.70 along b and 0.92 along c. Tunnelling isn't calculated again for the mean values without four-phonon scattering and with one isotope of each element, but is held at 0.56 W/(m K).", "By the fitted force constants, the lowest optical mode at Γ is 54 cm⁻¹, with 66% of its kinetic energy on Ba (32% on Ba3 and 20% on Ba2), 22% on W and 12% on O; and the lowest mode of the waves that double the cell, at q = (0, 1/2, 0), is 18 cm⁻¹, with 72% of its kinetic energy on Ba (32% on Ba3 and 23% on Ba1), 15% on W and 13% on O. Under 40 cm⁻¹ the fit can be off by tens of cm⁻¹, and can hide a weak instability. A mode can be low because its atoms are heavy, so these shares needn't show which atom is held most loosely.", "At 600 K its phonons are strongly damped. Heat then also shifts their frequencies, which is left out, and can change the value by a third or more.", "A separate calculation of its harmonic spectrum, by frozen waves, found no imaginary mode at its own wavevectors.", "The remaining notes are on the crystal's structure and ground state.", "The crystal lies 37 meV per atom above another structure of this formula, one built by analogy with a form of Sr₃WO₆, in space group P1."]}, "run_times": {"this_property": ["Drawing of randomly displaced supercells: 3 s on 4 vCPUs (Intel Xeon).", "r²SCAN single point, 102 runs: from 10 s (80 atoms, 4 k-points) to 31 s (100 atoms, 6 k-points) on 16 vCPUs (AMD EPYC), summing to 26 min.", "r²SCAN single point, 44 runs: from 14 s to 26 s (both of those: 60 atoms, 4 k-points) on 4 vCPUs (AMD EPYC), summing to 17 min.", "r²SCAN DFPT permittivity and Born charges with their ground state (20 atoms, 32 k-points, further k-points of its own for the field's response): 28 s on 16 vCPUs (AMD EPYC).", "phono3py and FourPhonon, phonon Boltzmann transport with three-phonon scattering and randomly sampled four-phonon processes, after a fit of force constants to given forces (20 atoms, 315 three-phonon q-points): 16 min on 16 vCPUs (AMD EPYC).", "Together these used 12 vCPU-hours."]}}